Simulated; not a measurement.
{"property": "adsorption energy", "adsorbate": "Hdmpd", "adsorbate_name": "2,4-dimethyl-1,3-pentadiene", "adsorbate_formula": "C7H12", "surface": "α-cristobalite SiO₂(101) with 4.9 single silanols per nm²", "series": ["Adsorption of Hdmpd on the metals, nitrides and oxides that meet in selective deposition, changing the surface"], "definition": "The energy of the slab with one adsorbate, less those of the relaxed clean slab and the free adsorbate, so that a negative one means binding. It has no zero-point, thermal or spin–orbit term.", "method": "Plane-wave PAW DFT, with a dipole correction and Gaussian smearing of 0.01 eV, extrapolated to none. r²SCAN+rVV10 relaxed the slabs at a cutoff of 570 eV with the Γ point. rev-vdW-DF2, RPBE-D3, HSE06-D3 and ωB97M-V are self-consistent single points on those structures, at 510 eV (570 for ωB97M-V). D3 is the dftd3 library's, with zero damping for RPBE and Becke–Johnson damping for HSE06. The free adsorbate is in a box, at Γ, relaxed from a conformer that the learned potential OrbMol chose. The DFT code's cutoffs are the middle of a smooth edge, and its single points have its search for lower electronic states. The slab's runs have no spin, and that with the adsorbate was tested for a magnetic state.", "slab": "The slab was cut from the bulk crystal, with two sheets of tetrahedra. Its lowest layers are held at the bulk's places, and their cut bonds are capped with H. Its top was annealed with the learned potential PET-MAD-S 1.6, and r²SCAN+rVV10 then chose among several forms. Its cell has 64 O, 32 Si and 16 H, and one adsorbate on one side, which is 0.61 per nm².", "search": "The learned potential PET-MAD with D3 and another learned potential proposed poses from 240 starts and 56 further moves. DFT took a few steps in 10 trials, and went on to relax 4. The search was for the whole molecule, and didn't look for its reactions, whose products may lie much lower. Starts were put in contact, so a barrier may lie between the gas and a structure here.", "known_errors": "Against 14 measured energies of small molecules on hydroxylated silica, r²SCAN+rVV10 failed our check. It missed them by 0.51 eV on average (95% of their mean), mostly binding too strongly, and changes between like cases by 0.30 eV (326%). The other methods' errors in the energies were 83% in rev-vdW-DF2, 78% in RPBE-D3, 101% in HSE06-D3 and 93% in ωB97M-V. All but one of those cases set a powder against the best site of a small patch of glass, which has deep hollows and strained Si. They leave out additions across a Si–O bond, by a rule made after the first results. On quartz, the one crystal, r²SCAN+rVV10's error was 5%. In 76 adsorptions of molecules on silicon and, less often, its oxide and nitride, mostly weak ones, the mean differences from our values corrected to CCSD(T) were 8% (0.05 eV) for r²SCAN+rVV10, 10% for rev-vdW-DF2, 12% for ωB97M-V, 15% for RPBE-D3 and 17% for HSE06-D3. In 70 random cases, two searches that were at least as thorough as this one differed by over 0.05 eV in five (by up to 1.2 eV, or about 50%), and in a sixth only one of them found a minimum with the molecule whole. So a lower structure is missed in a few per cent or more. In 25 cases, 1.3 to 2 times the area moved the energy by 0.02 eV on average (1%), and 0.19 at most. In 27 cases on nine crystalline faces, a slab half as thick again moved it by 0.01 eV on average (1%) and 0.08 at most, but on rutile TiO₂(110) the thickness moved it by up to 0.3 eV (12%).", "adsorption_energy_eV": {"r²SCAN+rVV10": -0.73, "rev-vdW-DF2": -0.66, "RPBE-D3": -0.69, "HSE06-D3": -0.79, "ωB97M-V": -0.69}, "agreement": "The 5 functionals agree on the sign. They span 0.13 eV, or 18% of r²SCAN+rVV10's value.", "log10_of_the_desorption_rate_per_s": {"about": "Only an estimate, which takes the binding energy for the barrier. Its prefactor of 1e16 per second is assumed, and could be off by two or three powers of ten. Each 0.1 eV of error in the energy is about another, and r²SCAN+rVV10 mostly binds too strongly, so the true rate is probably higher, and may lie outside the range. A reaction may come first.", "150 °C": {"r²SCAN+rVV10": 7, "range_over_the_functionals": [7, 8]}, "300 °C": {"r²SCAN+rVV10": 10, "range_over_the_functionals": [9, 10]}}, "in_r²SCAN+rVV10": {"geometry": {"about": "A bond here is a distance within 0.4 Å of the sum of two covalent radii, or 0.3 Å with H.", "binding": "No atom of it is within bonding distance of the surface, and it has no ordinary hydrogen bond.", "pair_that_comes_nearest_to_a_bond_ang": {"adsorbate C to surface H": 2.03}, "height_of_its_lowest_C_over_the_outermost_O_ang": 1.24, "its_most_changed_bonds_free_and_adsorbed_ang": {"C–C": [[1.343, 1.354], [1.338, 1.346], [1.503, 1.5], [1.498, 1.501]]}, "largest_move_in_the_slab_but_for_H_ang": {"O": 0.38}, "shortest_distance_to_its_periodic_images_ang": 6.44}, "parts_of_the_energy_eV": {"straining_the_slab": 0.11, "straining_the_adsorbate": 0.03, "between_its_periodic_images_without_the_slab": 0.0, "joining_the_two_in_those_shapes": -0.87}, "rVV10's_term_within_the_whole_eV": -0.35, "bader_charges_e": {"net_on_the_adsorbate's_atoms": 0.07}, "dipole_of_the_free_adsorbate_debye": 0.65, "shift_of_the_vacuum_level_on_adsorption_eV": -0.2, "other_relaxed_structures": [{"binding": "No atom of it is within bonding distance of the surface, and it has no ordinary hydrogen bond.", "energy_from_the_same_zero_eV": -0.68}], "structure": {"about": "In Å, from the slab's nearest atom, with z along the outward normal.", "cell_ang": [[12.857, 0.0, 0.0], [-2.052, 12.692, 0.0], [0.0, 0.0, 29.0]], "adsorbate": ["C 2.30 -0.90 2.08", "C 1.18 -1.57 1.78", "C 1.25 -3.03 1.41", "C -0.09 -0.84 1.84", "C -1.35 -1.15 1.47", "C -2.43 -0.11 1.61", "C -1.84 -2.43 0.88", "H 3.27 -1.39 2.05", "H 2.28 0.14 2.37", "H 0.64 -3.63 2.09", "H 2.28 -3.37 1.46", "H 0.88 -3.21 0.40", "H 0.04 0.17 2.25", "H -2.05 0.83 1.99", "H -3.22 -0.47 2.27", "H -2.91 0.07 0.64", "H -2.75 -2.74 1.40", "H -2.15 -2.26 -0.16", "H -1.13 -3.24 0.90"], "nearest_atoms_of_the_slab": ["H 0.00 0.00 0.00", "H 3.17 0.09 -0.04", "O -0.22 -4.09 -1.73", "O -3.92 -0.91 -1.73", "O 3.99 -2.88 -0.67", "O -2.80 -4.23 -2.18", "O -1.43 -0.77 -2.56", "O -1.82 -5.80 -0.39", "O 0.23 0.48 -0.82", "O 0.92 -1.72 -2.22", "Si 0.83 -3.27 -2.67", "O 3.88 0.69 -0.27", "H 4.88 -2.65 -0.37", "H -5.29 -3.59 -0.34", "O -2.76 1.43 -2.29", "O 2.30 -3.88 -2.44", "O -5.48 -2.65 -0.39", "Si -1.48 -5.09 -1.82", "Si -2.90 -0.13 -2.71", "Si -5.19 -1.91 -1.81", "H -2.40 3.49 -0.41", "Si 0.09 -0.33 -2.22", "H -1.48 -6.69 -0.25", "H 0.22 2.78 -0.32", "O -3.31 3.51 -0.73"]}}, "orbital_levels_from_the_vacuum_eV": {"about": "A thin slab's edges differ from a thick crystal's, and may be those of either face. An empty level within 1.2 eV of the vacuum is left out.", "r²SCAN+rVV10": {"clean_slab_over_the_whole_zone": {"highest_filled": -8.31, "lowest_empty": -1.59}, "free_adsorbate": {"highest_filled": -5.44}, "with_the_adsorbate_on_the_mesh": {"highest_filled": -5.89, "lowest_empty": -1.83, "shares_of_those_on_the_adsorbate": [0.93, 0.93]}}, "HSE06": {"clean_slab_over_the_whole_zone": {"highest_filled": -9.17, "lowest_empty": -1.4}, "free_adsorbate": {"highest_filled": -5.94}, "with_the_adsorbate_on_the_mesh": {"highest_filled": -6.33, "lowest_empty": -1.46, "shares_of_those_on_the_adsorbate": [0.93, 0.92]}}}, "runs_below": "They are those on the slab with its adsorbate, and any that ran out of memory. The references' had like inputs, and are left out with their warnings. The first steps were stopped after six on purpose, which the DFT code can call a failure.", "run_times": ["relaxations with a learned potential, and not DFT (131 atoms): 58 s on one shared H100.", "search for poses with the learned potential PET-MAD-S 1.6.0 and D3 (131 atoms): 3,085 s on 16 vCPUs (AMD EPYC).", "r²SCAN+rVV10 first steps from several poses in the DFT code, 3 runs (131 atoms): 345 to 466 s each on 8 vCPUs (AMD EPYC, Intel Xeon).", "r²SCAN+rVV10 relaxation, 4 runs (131 atoms): 188 to 300 s each on 8 vCPUs (AMD EPYC).", "r²SCAN+rVV10 single point, 2 runs (131 atoms): 237 to 364 s each on 8 vCPUs (AMD EPYC).", "rev-vdW-DF2 and RPBE single points (131 atoms): 53 s on 8 vCPUs (AMD EPYC).", "HSE06 single point (131 atoms): 12 s on one H200.", "ωB97M-V single point (131 atoms): 20 s on one H200."]}